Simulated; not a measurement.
{"material": "amorphous Hf₇₅Si₉Zr₉Ta₇ oxide", "nominal_atomic_percent": {"Hf": 24.71, "O": 67.05, "Si": 2.97, "Ta": 2.31, "Zr": 2.97}, "how_its_cells_were_made": "The learned potential PET-MAD-S 1.6 cooled 6 melts of about 99 atoms (starting temperature 4200 to 4400 K) at 93 to 98 K/ps, with its pressure corrected to DFT's, to 45% of their starting temperature, and then to 300 K in a few ps. VASP, in r²SCAN+rVV10 without spin, then relaxed each glass's atoms and volume at 0 K. Springs kept the hot anions from pairing. So fast a quench leaves more disorder than a real glass has, and the composition may really crystallise or unmix.", "cell": "Number 6 of 6. One cell's values scatter about the glass's.", "atoms_in_the_cell": {"Hf": 24, "O": 68, "Si": 2, "Ta": 4, "Zr": 3}, "structure": {"method": "A learned potential's quench, last relaxed in r²SCAN+rVV10 by our DFT code.", "cubic_cell_side_angstrom": 10.787, "positions_angstrom": {"Hf": [[1.13, 9.39, 1.23], [3.05, 1.41, 0.21], [2.94, 6.51, 10.02], [2.62, 3.71, 8.06], [4.0, 6.66, 2.3], [7.7, 9.47, 8.87], [0.17, 0.65, 8.47], [10.22, 3.1, 6.43], [8.52, 6.44, 3.95], [4.74, 9.36, 0.43], [6.38, 9.4, 3.63], [4.18, 1.4, 5.32], [6.63, 4.01, 5.71], [3.01, 9.06, 4.03], [8.41, 9.24, 1.16], [10.32, 1.51, 0.6], [8.12, 3.35, 9.45], [7.38, 4.45, 1.9], [9.57, 6.1, 7.35], [1.43, 4.2, 0.85], [5.46, 2.06, 8.19], [6.77, 1.35, 0.93], [0.62, 8.38, 8.58], [1.26, 6.28, 4.78]], "O": [[2.71, 7.68, 5.58], [1.23, 2.39, 10.55], [4.46, 7.34, 0.25], [3.27, 3.13, 1.34], [6.36, 2.41, 10.03], [10.18, 8.09, 1.04], [6.73, 3.65, 7.85], [0.35, 2.79, 4.63], [7.79, 10.65, 4.73], [3.08, 2.25, 3.75], [1.8, 4.79, 9.67], [10.48, 5.16, 0.74], [5.26, 3.05, 4.51], [1.2, 9.66, 3.29], [1.59, 8.04, 10.43], [4.08, 2.99, 6.85], [4.88, 0.64, 0.95], [1.76, 0.65, 1.64], [8.45, 2.69, 0.88], [7.64, 0.34, 2.48], [3.72, 5.15, 3.68], [6.36, 9.07, 1.63], [4.89, 10.55, 4.28], [5.38, 5.13, 1.79], [4.8, 8.05, 3.57], [3.68, 2.42, 9.31], [10.13, 0.58, 4.21], [2.49, 0.13, 5.07], [7.11, 7.79, 4.62], [1.62, 10.09, 7.95], [9.41, 4.19, 8.07], [2.72, 7.68, 8.26], [5.58, 9.41, 9.33], [5.39, 5.79, 6.21], [2.39, 5.2, 6.41], [9.77, 9.67, 8.51], [3.95, 5.47, 8.5], [9.7, 1.03, 6.91], [6.17, 1.69, 6.17], [8.32, 2.76, 5.74], [7.96, 5.04, 10.57], [4.3, 0.45, 7.26], [2.23, 7.28, 3.23], [10.31, 7.04, 4.34], [2.61, 5.77, 1.08], [8.03, 5.8, 5.99], [0.25, 2.74, 2.13], [0.3, 7.36, 6.94], [3.2, 9.13, 1.77], [7.89, 10.69, 10.63], [9.24, 4.39, 3.24], [1.06, 2.45, 7.59], [6.98, 4.9, 3.88], [6.12, 2.83, 2.15], [8.04, 7.45, 7.95], [1.08, 4.87, 3.22], [10.62, 4.97, 5.92], [4.84, 8.2, 7.0], [8.64, 9.0, 3.19], [8.03, 8.03, 10.4], [0.42, 10.65, 10.4], [8.16, 6.47, 1.93], [7.25, 9.6, 6.86], [9.92, 10.66, 1.82], [10.19, 6.73, 9.28], [9.62, 1.9, 9.51], [7.27, 0.8, 8.26], [3.27, 10.35, 10.06]], "Si": [[8.97, 10.63, 3.43], [10.71, 3.77, 3.38]], "Ta": [[3.72, 6.51, 6.86], [4.39, 3.62, 2.9], [7.83, 0.76, 6.4], [9.31, 6.51, 0.19]], "Zr": [[1.28, 0.96, 3.66], [6.7, 7.5, 6.52], [3.75, 9.63, 8.17]]}}, "density": {"method": "The volume that VASP's r²SCAN+rVV10 gave after the learned potential's quench.", "known_error": "It was 4% from the measured density (root mean square) in 45 oxide glasses and dense films.", "g_per_cm3": 8.5}, "thermal_conductivity": {"method": "Calculated by the harmonic theory of Allen and Feldman, in r²SCAN+rVV10 without spin, by our plane-wave PAW DFT code. That relaxed the cell's atoms again at its volume, to 0.003 eV/Å, and found its force constants by perturbation theory, at 500 eV and Γ. They were interpolated to 4×4×4 wavevectors, with the long-ranged forces of the Born charges. A mode's diffusivity sums its couplings to the others by the heat flux, and we gave that sum's delta function a Gaussian's standard deviation of 1.1 meV, which is four spacings of the lower half of the modes. The modes have Bose–Einstein statistics, and the structure is frozen at every temperature. Anharmonicity, the long free paths of sound waves, any electrons' heat and a film's interfaces are left out.", "known_error": "It usually reads low, and it failed its check on films. For about 55 bulk oxide glasses at room temperature, it gave a median 0.8 of the measured value, and 0.65 to 1.1 for eight in ten. About a quarter of those were measured as diffusivities, which we multiplied by our own heat capacities. For 19 oxide and nitride films the median was 0.8 too, but that range was 0.5 to 1.6, and it predicted the changes between one laboratory's films no better than assuming none. In–Zn and In–Ga–Zn oxides read 0.45 to 0.75, and no oxide of Hf or Zr could be checked. Other temperatures are nearly unchecked, and the cold values can be much lower still, as Si₃N₄'s was at 100 K.", "at_300_k_w_per_m_k": 0.791, "along_x_y_and_z_at_300_k_w_per_m_k": [0.8, 0.798, 0.773], "by_temperature_w_per_m_k": {"100 K": 0.372, "150 K": 0.522, "200 K": 0.64, "250 K": 0.727, "300 K": 0.791, "400 K": 0.871, "500 K": 0.916, "600 K": 0.943}}, "dielectric_response": {"method": "Perturbation theory in r²SCAN+rVV10 by our DFT code, on a shifted 2×2×2 mesh, with the ions' part from the harmonic modes at Γ. One soft mode can dominate that part in a cell.", "known_error": "These weren't themselves checked against measurements. In 356 oxide cells both constants were a median 2% above those of a method in VASP, whose static constant erred by about 25% against measured oxides. That one was 1.6 to 1.8 times too high for five of nine films with much La or Zr, and only 0.4 to 0.6 of the four highest measured constants, those of Nb₂O₅, SrTa₂O₆, LaLuO₃ and a bismuth borate.", "electronic_dielectric_constant": 4.3, "static_dielectric_constant": 19.1, "mean_born_charges_e": {"Hf": 5.06, "O": -2.47, "Si": 3.69, "Ta": 6.09, "Zr": 5.01}}, "run_times": ["r²SCAN+rVV10 relaxation, perturbation theory with a field and Allen–Feldman sums in our DFT code (101 atoms): 767 s on 16 vCPUs (AMD EPYC)."]}